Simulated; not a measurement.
{"formula": "BaTiO3", "space_group": "P4mm", "property": "vacancy", "of": {"defect": "Ti vacancy", "charge": 0}, "method": {"name": "r²SCAN supercell, relaxed in a fixed cell", "program": "dft", "known_error": "In 25 pure metals the vacancy's energy was 0.3 eV from the measured one on average and up to 1.1 eV off, and five vacancies other than O's in compounds with a gap were 0.2 to 1.1 eV too low; no alloy or metallic compound was checked, and of magnetic compounds only two oxides, whose O vacancies were 0.3 and 0.9 eV too high."}, "notes": ["Those differ slightly, which adds to the error of any difference between the runs, and can by itself fail a check.", "It is in a supercell of 80 atoms that repeats every 11.2 Å.", "In the compound the chemical potential of Ti is at most its element's, and wherever it is lower, the vacancy costs less by as much.", "Only the neutral defect was calculated, though in a crystal with a gap a charged one may cost less.", "The remaining notes are on the crystal's structure and ground state.", "The gap in r²SCAN is typically 20 to 30% too narrow, by our tests."], "caution": "Some of these results are doubtful; see the notes after them.", "values": {"formation_energy_with_its_atom_put_in_its_element_eV": 13.54, "the_same_with_no_atom_moved_eV": 17.02, "element_as": "ω-Ti (space group P6/mmm, lower in r²SCAN than its usual form)", "change_of_net_moment_muB": 2.0}, "structure": {"cell": {"a": 3.972, "c": 4.113}, "sites": [["Ba", "1a", 0, 0, 0], ["Ti", "1b", 0.5, 0.5, 0.4819], ["O", "1b", 0.5, 0.5, 0.0391], ["O", "2c", 0.5, 0, 0.5222]], "relaxed_in": "r²SCAN", "starting_structure": "a measured one from the Crystallography Open Database"}, "ground_state": {"method": "r²SCAN", "program": "dft", "energy_above_hull_meV_per_atom": 0, "magnetic_order": "none"}, "notes_on_the_results": {"notes": ["Relaxing moves the nearest atoms: 5 O by between 0.80 Å inwards and 0.43 Å outwards. The distances that shorten by 0.4 Å or more, to under 3.6 Å, are 1 O–Ti from 2.29 to 1.78 Å, 1 O–O from 2.81 to 1.22 Å and 2 O–O from 3.97 to 3.32 Å.", "The crystal's gap in r²SCAN is 2.23 eV, and the vacancy leaves 2.0 empty states in it, about 0.4 eV above the valence band.", "Many real oxides, nitrides and halides trap a hole on one or two anions beside a cation's vacancy, and a functional without exact exchange tends to spread it. So such a vacancy's empty levels may lie much deeper in the gap, and nothing here shows that it is a shallow acceptor.", "The vacancy is set against the supercell relaxed without it, which lies 0.05 eV under the undistorted crystal. One Ti lies 7.9 Å away, about as far as the supercell reaches, yet its bond to one O, which is 6.4 Å from the defect, goes from 1.83 to 1.93 Å. So the distortion may be that of the defect and its copies together, and a lone one's may differ. A learned potential (PET-OMat) gave DFT its first guess. It also pushed the atoms around this vacancy to look for other minima, and the lowest that it reached in that way led DFT to a higher form. Five further starting structures for DFT had a new bond or two between the vacancy's anions. One of those gave the lowest form. Its lead over the other forms may include the crystal's own gain. Also relaxed: the same site from a pushed guess, 0.05 eV higher (its largest move is O's 1.32 Å and its shortest new contact is O–O at 1.23 Å); the same site from a starting structure with bonded anions, 0.23 eV higher (its largest move is O's 1.52 Å and its shortest new contact is O–O at 1.23 Å); the same site from the undistorted crystal, 0.77 eV higher (its largest move is O's 0.40 Å and its shortest new contact is O–Ti at 1.79 Å); the same site from a starting structure with bonded anions, 2.58 eV higher."]}, "run_times": {"this_property": ["The learned potential PET-OMat, relaxations of a supercell with a vacancy (79 atoms, 1 defect position): 80 s on 16 vCPUs (AMD EPYC).", "r²SCAN relaxation in a fixed cell, 13 runs (2×2×2 k-mesh): from 33 s (80 atoms, 6 steps) to 2.4 min (79 atoms, spin-polarised, 11 steps) on 16 vCPUs (AMD EPYC), summing to 17 min.", "r²SCAN single point, 21 runs: from 29 s to 2.2 min (both of those: 79 atoms, 2×2×2 k-mesh, spin-polarised) on 16 vCPUs (AMD EPYC), summing to 21 min.", "r²SCAN single point, 2 runs (5 atoms): 5 s (128 k-points) and 5 s (256 k-points) on 4 vCPUs (AMD EPYC).", "r²SCAN single point, 3 runs (79 atoms, 2×2×2 k-mesh, spin-polarised): 1.8 to 2.6 min each on 16 vCPUs (AMD EPYC), summing to 6.3 min.", "Together these used 12 vCPU-hours.", "Its runs, timed or not, include those on the perfect crystal, but not any shared ones behind its element's energy."]}}